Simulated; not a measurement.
{"property": "capture of carriers at a defect's level", "host": "β-Si₃N₄", "formula": "Si3N4", "space_group": "P6_3/m", "defect": "C on a site of N next to C on a site of Si", "symbol": "C_N–C_Si", "level": "(0/-1)", "lies_on": "site 2 of N's 2 kinds (3 Si at a mean 1.74 Å in the crystal)", "method": "Every value is calculated by DFT, and not measured, in our plane-wave PAW DFT code. Each is under its method's name: the screened hybrid HSE06; DD-r²SCAN, which is r²SCAN with a share of 1/ε∞ = 0.248 of unscreened exact exchange; the middle-range hybrid HISS; or plain r²SCAN, whose gap is too narrow. The cell has 168 sites, on r²SCAN's lattice, with one mean-value k-point and smooth cutoffs centred on 480 eV (HSE06 and HISS) and 510 eV (DD-r²SCAN and r²SCAN). Each charge's start came from a search of many sites, shapes and spins in r²SCAN and HSE06, on an earlier build. HSE06 relaxed those starts. To find two states that a downhill path joins, one charge's structure is then given the other charge and relaxed. Each method relaxed both states at those spins, and followed each along the line through the minima, with closed shells kept unpolarised. Lower electronic states were searched for at both minima's structures, and not at the other points. The points take a looser SCF tolerance than the default, which moved a test's energy by under 0.2 meV. Where the carrier leaves its orbital on the defect, the difference of the two curves is extended as a straight line. Levels have Kumagai and Oba's correction (Phys. Rev. B 89, 195205), and count from that method's own band edges. The ions beyond the cell are added, as a second vibration that a point charge displaces, to the relaxation energies, Huang–Rhys factors, light, barriers and cross-sections. Cross-sections follow Alkauskas, Yan and Van de Walle (Phys. Rev. B 90, 075202), on each method's anharmonic curves. All take HSE06's electron–phonon coupling with the bands within 26 meV of the edge, uncorrected for the cell's charge, and a point charge's Sommerfeld factor at HSE06's harmonic mean mass. That analysis is by our own code. There is no spin–orbit coupling, dispersion term, vibrational entropy or narrowing of the gap by vibrations.", "lab_check": {"result": "This kind missed most of the marks that were set before it was compared with measurements. Only its levels passed. The figures are HSE06's, mostly for Si, Ge and GaN, and no gate oxide or silicon nitride was checked.", "levels": "Passed in HSE06 and DD-r²SCAN, and missed in the other two. 55 of 57 were found, and missed by 0.13 eV on average (10% of the gap), and by up to 0.67. DD-r²SCAN's missed by 0.13, HISS's by 0.18 and r²SCAN's by 0.28. Differences within a host missed by 0.14 eV, which is 90% of their mean size, though those over 0.2 eV had the right sign in 93% of pairs. The only three in oxides (Ga₂O₃ and ZnO) were all about 0.4 eV too shallow (34 to 71% of their depth). HSE06's gaps of GaN and AlN are 8% too narrow, and the other hybrids' 5 to 16% too wide. Oxides' gaps may be further off.", "relaxation_energies": "Missed. 20 were too large by 0.17 eV on average (53% of the measured mean), as an offset and not a factor, and the other hybrids' were larger still. In GaN about 0.07 eV of that comes from how the measured ones are defined. Changes within a host were good to 28%, and those over 0.1 eV had the right sign in 96% of pairs. Ten phonon energies were 37% too low, largely as they leave out the ions beyond the cell.", "light": "Missed. All 16 energies were too low, by 0.45 eV on average (17%; DD-r²SCAN's missed by 12% and HISS's by 11%) and by up to 1.3 in ZnO, though changes over 0.2 eV within a host all had the right sign. Ten widths in GaN were within 11% on average, but their order was unreliable.", "cross_sections": "Missed badly. 30 of 44 got a value. The 16 that release under three times their relaxation energy were off by a median factor of 10, and by up to 10⁵. The other 14 were off by a median factor of about 6,000, and by up to 10¹⁰ or more, nearly all too low, as were all 7 at attractive centres.", "barriers": "Missed. The cross-sections' own had a value for only 11, which missed by 0.02 eV on average, or as much as their size. Of the 16 classical barriers on the curves, 8 were under 0.1 eV, and the rest were 0.12 to 2.3 eV. So a high barrier or a small cross-section here doesn't show that the real capture is slow."}, "known_error": "A random sample, of 69 levels of 25 defects, was repeated in HSE06 in a cell about twice as large, at one k-point. In gaps over 2 eV the levels moved by 0.3% of the gap on average, the relaxation energies by 1.5% of their mean and the barriers by 5% of theirs. In narrower gaps those were 1.3%, 7% and 27%, the last mostly in a few cases. Cross-sections typically moved under twofold, but at worst by over 10⁵ (in Ge). By the later, fuller set of those repeats, about one in nine distances between the minima, and one in seven Huang–Rhys factors, moved by 10% or more. Searching 26 crossings in all coordinates changed their barriers by about 20% of their mean, and lowered 5 by over 0.1 eV. In a small cell, VASP's HSE06 repeated 172 sums of the two relaxation energies to 0.3% of their mean in the wider gaps, and to 0.5% in the narrower. In one more it ended in another electronic state, and was 55% higher. A barrier that rests on an extended curve is rough. Searching 61 defects again, with three times the random moves, found a lower state at 7 of their 183 stable charges (4%).", "definitions": "Q is the mass-weighted distance along the straight line from the higher charge's minimum (x = 0) to the lower's (x = 1). A charge's relaxation energy is its energy at the other's structure above its own minimum. Its phonon energy is from the cell's curvature along Q about that minimum, and its Huang–Rhys factor counts the phonons in its relaxation. A barrier on the curves is the least classical energy at which the two states meet, with the carrier at its band's edge. Tunnelling or a crossing off the line can make a real activation energy far lower, and a repulsive centre's field adds to it. Marcus's is (released − λ)²/4λ, for the mean relaxation energy λ, where the two are within twofold. A capture is inverted if it releases more than the final charge's relaxation energy. Light's energies are vertical ones, between the level and that band's edge. They're given where they lie in the gap and both charges keep the carrier on the defect, and don't show that it glows. A width is at half height, for a Gaussian. It takes one vibration along the line for all those in the cell, and so is narrower than they would give wherever soft and stiff ones both take part. A cross-section is for direct capture by many phonons alone, into one final structure, and is the coefficient over √(3kT/m), with the density-of-states mass. It leaves out capture through excited or hydrogen-like states, other vibrations, Auger capture and light, so a real one can be far larger. The carrier is taken to be in its band, though many oxides trap holes by themselves. A host's atom between the sites, with an empty site beside it, has sometimes just swung aside by about 1 Å, with its bonds whole. A small v is a vacancy.", "notes_with_values_in_HSE06_unless_they_name_another_method": ["Some of these results are doubtful; see the notes after them."], "band_gap_eV": {"HSE06": 5.77, "DD-r²SCAN": 6.95, "HISS": 6.62, "r²SCAN": 4.99}, "level_above_valence_band_eV": {"HSE06": 1.68, "DD-r²SCAN": 2.32, "HISS": 2.23, "r²SCAN": 1.12}, "distance_between_the_minima_u½Å": {"HSE06": 1.07, "DD-r²SCAN": 1.06, "HISS": 1.05, "r²SCAN": 1.05}, "longest_move_of_an_atom_Å": {"HSE06": 0.11, "DD-r²SCAN": 0.11, "HISS": 0.11, "r²SCAN": 0.11}, "part_of_each_relaxation_energy_from_ions_beyond_the_cell_eV": 0.21, "states": [{"charge": 0, "net_spin_μB": 1, "structure_in_HSE06": "One C lies 0.69 Å from a 4-fold site of Si, with 1 C at 1.36 Å and 2 N at 1.45 Å. One C lies on a 3-fold site of N, with 1 C at 1.36 Å and 2 Si at 1.82 Å. Those two atoms are 1.36 Å apart.", "relaxation_energy_eV": {"HSE06": 0.83, "DD-r²SCAN": 0.94, "HISS": 0.98, "r²SCAN": 0.68}, "phonon_energy_meV": {"HSE06": 68, "DD-r²SCAN": 72, "HISS": 74, "r²SCAN": 66}, "Huang_Rhys_factor": {"HSE06": 11.0, "DD-r²SCAN": 12.0, "HISS": 12.0, "r²SCAN": 8.7}}, {"charge": -1, "net_spin_μB": 0, "structure_in_HSE06": "One C lies 0.65 Å from a 4-fold site of Si, with 1 C at 1.37 Å and 2 N at 1.45 Å. One C lies on a 3-fold site of N, with 1 C at 1.37 Å and 2 Si at 1.82 Å. Those two atoms are 1.37 Å apart.", "relaxation_energy_eV": {"HSE06": 0.94, "DD-r²SCAN": 1.0, "HISS": 1.03, "r²SCAN": 0.88}, "phonon_energy_meV": {"HSE06": 76, "DD-r²SCAN": 80, "HISS": 82, "r²SCAN": 74}, "Huang_Rhys_factor": {"HSE06": 11.0, "DD-r²SCAN": 12.0, "HISS": 12.0, "r²SCAN": 11.0}}], "electron_capture": {"reaction": "C_N–C_Si(0) + e⁻ → C_N–C_Si(-1)", "centre": "neutral", "energy_released_eV": {"HSE06": 4.09, "DD-r²SCAN": 4.63, "HISS": 4.39, "r²SCAN": 3.87}, "barrier_on_the_curves_eV": {"HSE06": "over 2.5", "DD-r²SCAN": "over 2.5", "HISS": "over 2.5"}, "Marcus's_barrier_eV": {"HSE06": "over 2.5", "DD-r²SCAN": "over 2.5", "HISS": "over 2.5", "r²SCAN": "over 2.5"}, "emitted_light_eV": {"HSE06": 3.15, "DD-r²SCAN": 3.63, "HISS": 3.36, "r²SCAN": 2.99}, "its_width_at_0_K_eV": {"HSE06": 0.67, "DD-r²SCAN": 0.69, "HISS": 0.71, "r²SCAN": 0.65}, "absorbed_light_that_frees_the_carrier_eV": {"HSE06": 4.92, "DD-r²SCAN": 5.57, "HISS": 5.37, "r²SCAN": 4.54}, "doubts_on_the_cross_section": "In HSE06 the capture releases over three times its relaxation energy, where one vibration gives far too little, and other routes usually take over. The coupling along the line is very weak, as it is where symmetry forbids it, so other vibrations, or a band just past the edge, may carry the capture.", "direct_multiphonon_cross_section_at_300_K_cm²": {"HSE06": "under 1e-24", "DD-r²SCAN": "under 1e-24", "HISS": "under 1e-24", "r²SCAN": "under 1e-24"}, "in_HSE06": {"coupling_eV_per_u½Å": 0.0002, "coupling_taken_at": "C_N–C_Si(0)", "Sommerfeld_factor_at_300_K": 1.0}}, "hole_capture": {"reaction": "C_N–C_Si(-1) + h⁺ → C_N–C_Si(0)", "centre": "attractive", "energy_released_eV": {"HSE06": 1.68, "DD-r²SCAN": 2.32, "HISS": 2.23, "r²SCAN": 1.12}, "barrier_rests_on_an_extended_curve_in": "HSE06, DD-r²SCAN, HISS and r²SCAN", "barrier_on_the_curves_eV": {"r²SCAN": 0.07}, "Marcus's_barrier_eV": {"HSE06": 0.18, "DD-r²SCAN": 0.47, "HISS": 0.38, "r²SCAN": 0.04}, "emitted_light_eV": {"HSE06": 0.85, "DD-r²SCAN": 1.38, "HISS": 1.26, "r²SCAN": 0.45}, "its_width_at_0_K_eV": {"DD-r²SCAN": 0.66, "HISS": 0.68}, "absorbed_light_that_frees_the_carrier_eV": {"HSE06": 2.62, "DD-r²SCAN": 3.32, "HISS": 3.26, "r²SCAN": 2.0}, "doubts_on_the_cross_section": "A value over 4.2e-14 cm² passes what s-wave scattering allows at 300 K, so it only shows that the capture is very fast.", "direct_multiphonon_cross_section_at_300_K_cm²": {"HSE06": 1.7e-14, "DD-r²SCAN": 1.9e-16, "HISS": 7.8e-16, "r²SCAN": 1.4e-13}, "its_range_among_the_hybrids_in_decades": 2.0, "in_HSE06": {"coupling_eV_per_u½Å": 0.083, "coupling_taken_at": "C_N–C_Si(0)", "Sommerfeld_factor_at_300_K": 21.0, "coefficient_at_300_K_cm³_per_s": 1.9e-07, "cross_section_cm²": {"150 K": 2.9e-14, "450 K": 1.5e-14}, "its_activation_energy_near_300_K_eV": -0.01}}, "agreement_between_methods": {"the_level_lies": {"in the gap's lower half": "HSE06, DD-r²SCAN, HISS and r²SCAN"}, "the_lower_barrier_on_the_curves_is": {"the hole's": "HSE06, DD-r²SCAN, HISS and r²SCAN"}, "the_electron's_capture_is": {"inverted": "HSE06, DD-r²SCAN, HISS and r²SCAN"}, "the_hole's_capture_is": {"inverted": "HSE06, DD-r²SCAN, HISS and r²SCAN"}, "range_of_λ_among_the_hybrids_as_percent_of_its_mean": 12}, "atoms_in_HSE06": {"orbital_that_takes_the_carrier": "By Löwdin's projections at x = 0.5 and one k-point, which can make like atoms differ, it has 68% on N3 (mostly p), 6% on N6 (mostly p) and 6% on N7 (mostly p), and 3% on the half of the atoms that is furthest from the defect.", "bonds_and_near_distances_that_change_most_Å_from_0_to_-1": ["Si3–N3 1.713 → 1.620", "Si4–N3 1.707 → 1.617", "Si3–N9 1.730 → 1.766", "Si3–N4 1.732 → 1.766", "Si3–N5 1.731 → 1.766", "Si4–N8 1.732 → 1.766"], "columns": "atom | place at x = 0, in Å from the defect's middle | move to x = 1, in Å | moments at x = 0 and 1, in μB | Bader charges likewise", "nearest_atoms": ["C1 | 0.68 -0.06 0.00 | 0.00 -0.04 0.00 | 0.00 0.00 | 0.73 0.73", "C2 | -0.68 0.06 0.00 | 0.00 0.00 0.00 | 0.00 0.00 | -1.57 -1.58", "N1 | 1.42 -0.11 1.25 | 0.00 -0.01 0.01 | 0.00 0.00 | -1.89 -1.89", "N2 | 1.42 -0.11 -1.25 | 0.00 -0.01 -0.01 | 0.00 0.00 | -1.89 -1.89", "Si1 | -1.70 0.42 1.47 | 0.00 -0.01 0.00 | 0.00 0.00 | 3.13 3.12", "Si2 | -1.70 0.42 -1.47 | 0.00 -0.01 0.00 | 0.00 0.00 | 3.13 3.12", "N3 | 0.48 -2.64 0.00 | 0.01 0.02 0.00 | 0.67 0.00 | -1.69 -2.30", "Si3 | -1.14 -3.21 0.00 | 0.10 0.05 0.00 | 0.05 0.00 | 3.19 3.18", "N4 | -1.95 -2.71 -1.44 | 0.01 0.01 0.00 | 0.01 0.00 | -2.39 -2.39", "N5 | -1.95 -2.71 1.45 | 0.01 0.01 0.00 | 0.01 0.00 | -2.39 -2.40", "Si4 | 1.92 -3.56 0.00 | -0.08 0.05 0.00 | 0.05 0.00 | 3.19 3.18", "N8 | 1.95 -4.49 -1.46 | 0.02 0.00 0.00 | 0.02 0.00 | -2.39 -2.40", "N9 | -1.02 -4.94 0.01 | -0.01 0.01 0.00 | 0.00 0.00 | -2.40 -2.40"]}, "curves_in_HSE06": {"columns": "x | Q in u½Å | the cell's energy in eV above its own minimum, of C_N–C_Si(0) | of C_N–C_Si(-1). Brackets mark a point that the curve leaves out, as one charge's electrons are changing their state there or before it, and a dash one that wasn't obtained.", "points": ["-2.11 | -2.26 | 2.586 | 6.139", "-1.52 | -1.63 | 1.389 | 4.218", "-0.98 | -1.05 | 0.591 | 2.699", "-0.46 | -0.50 | 0.135 | 1.527", "0.00 | 0.00 | 0.000 | 0.735", "0.25 | 0.27 | 0.040 | 0.421", "0.50 | 0.54 | 0.163 | 0.190", "0.75 | 0.80 | 0.369 | 0.048", "1.00 | 1.07 | (0.626) | 0.000", "1.43 | 1.53 | (1.052) | 0.148", "1.85 | 1.99 | (1.688) | 0.612", "2.28 | 2.44 | (2.594) | 1.414", "2.71 | 2.90 | – | 2.616"]}, "host_crystal": {"primitive_cell_Å": ["0.0000 0.0000 -2.9061", "3.8027 -6.5865 0.0000", "-7.6055 0.0000 0.0000"], "supercell_matrix": [[0, 2, 1], [0, 1, -1], [-4, -1, 0]], "nearest_image_Å": 13.2, "means_over_directions_in_r²SCAN": {"optical_permittivity": 4.02, "static_permittivity": 7.75, "mean_longitudinal_optical_phonon_meV": 130}, "masses_of_one_band_and_valley_in_HSE06": {"electron": {"density_of_states": 0.71, "harmonic_mean": 0.47}, "hole": {"density_of_states": 1.0, "harmonic_mean": 0.96}}}, "notes_on_the_results": {"notes_with_values_in_HSE06_unless_they_name_another_method": ["This C_N–C_Si(0) lies 0.55 eV above the lowest that was found at that charge, which lies on site 1 of N's 2 kinds (3 Si at a mean 1.73 Å in the crystal). The level between the two charges' lowest states, which needs a change of site, is at 2.22 eV from the valence band's edge.", "In HSE06 and r²SCAN the carrier changes its orbital on the defect between the minima. The curves keep to one orbital, so barriers beyond that change are less sure."]}, "run_times": ["HSE06 relaxation and search for lower electronic states in our DFT code, 4 runs (168 atoms): 16 to 27 s each on one H100.", "HSE06 in our DFT code: both charges' relaxations, the points of both curves, and the searches for lower electronic states (168 atoms): 157 s on one H100.", "HSE06 relaxation of the perfect supercell, and band edges in the primitive cell, in our DFT code (168 atoms): 27 s on one H200.", "HSE06 electron–phonon couplings with the band edges in our DFT code (168 atoms): 109 s on one H100.", "DD-r²SCAN in our DFT code: both charges' relaxations, the points of both curves, and the searches for lower electronic states (168 atoms): 203 s on one H100.", "DD-r²SCAN relaxation of the perfect supercell, and band edges in the primitive cell, in our DFT code (168 atoms): 17 s on one H200.", "HISS in our DFT code: both charges' relaxations, the points of both curves, and the searches for lower electronic states (168 atoms): 211 s on one H100.", "HISS relaxation of the perfect supercell, and band edges in the primitive cell, in our DFT code (168 atoms): 37 s on one H200.", "r²SCAN in our DFT code: both charges' relaxations, the points of both curves, and the searches for lower electronic states (168 atoms): 678 s on 32 vCPUs (AMD EPYC 9755).", "r²SCAN relaxation of the perfect supercell, and band edges in the primitive cell, in our DFT code (168 atoms): 12 s on 32 vCPUs (AMD EPYC)."]}